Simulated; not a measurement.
{"formula": "Cs4SnSiSe6", "space_group": "Cm", "property": "refractive index and optical absorption", "method": {"name": "r²SCAN+rVV10 by independent particles, moved to HSE06's gap, without excitons, local fields, phonons or spin–orbit coupling", "program": "dft", "known_error": "In our tests on 54 crystals with direct gaps over 1.2 eV, it missed the refractive index measured below the gap by 3% on average, while Abbe numbers were about a quarter too high, and absorption near the edge was often only half the measured."}, "notes": ["The onsets share the error of HSE06's gap. In our tests on 150 semiconductors to which it gave 1 to 4 eV, HSE06 missed the measured gap by 0.3 eV on average, and was up to about 1 eV too narrow in ionic ones.", "The remaining notes are on the crystal's structure and ground state.", "The gap in r²SCAN+rVV10 is typically 20 to 30% too narrow, by our tests."], "structure": {"cell": {"a": 14.231, "b": 7.406, "c": 10.339, "beta": 123.69}, "sites": [["Cs", "2a", 0, 0, 0], ["Cs", "2a", 0.1706, 0, 0.7276], ["Cs", "2a", 0.3831, 0, 0.54], ["Cs", "2a", 0.7785, 0, 0.1823], ["Sn", "2a", 0.6964, 0, 0.5479], ["Si", "2a", 0.4622, 0, 0.1805], ["Se", "2a", 0.29, 0, 0.1349], ["Se", "2a", 0.4728, 0, 0.974], ["Se", "2a", 0.6881, 0, 0.7797], ["Se", "2a", 0.885, 0, 0.5901], ["Se", "4b", 0.0663, 0.2552, 0.3476]], "relaxed_in": "r²SCAN+rVV10", "starting_structure": "a calculated one from the Open Quantum Materials Database"}, "values": {"refractive_index_at_long_wavelengths": 2.06, "electronic_permittivity": 4.23, "refractive_index_at_589_nm": 2.16, "refractive_index_at_589_nm_by_polarisation": {"along b": 2.05, "at 18° from a": 2.2, "at 51° from c": 2.22}, "birefringence_at_long_wavelengths": 0.138, "birefringence_at_589_nm": 0.173, "abbe_number": 12, "onset_of_direct_absorption_at_1_per_μm_eV": 2.99, "onset_above_band_gap_eV": 0.21, "onset_of_direct_absorption_at_10_per_μm_eV": 3.63, "direct_absorption_at_589_nm_per_μm": 0, "efficiency_of_an_ideal_solar_cell_0.5_μm_thick_by_direct_absorption_percent": 4.8}, "ground_state": {"method": "r²SCAN+rVV10", "program": "dft", "energy_above_hull_meV_per_atom": 4, "magnetic_order": "none"}, "notes_on_the_results": {"notes": ["Every transition is moved up by 0.59 eV, which makes the least direct gap 2.78 eV, as in HSE06. That is also its band gap.", "The transition across r²SCAN+rVV10's least direct gap, at Γ, is forbidden or nearly so: its Kane energy 2|p|²/m is under 0.01 eV. The first transition at that point whose mean Kane energy is 1 eV or more lies 1.26 eV higher.", "Some polarisation reaches 1 per μm at 2.93 eV, and at 3.07 eV all of them do, a spread of 0.15 eV. The first polarisation lies along a and the last along b, 90° apart.", "Up to 10 eV, the mean ε₂, smoothed by 0.1 eV, has peaks of 3.2 at 4.5 eV, 5.5 at 5.4 eV, 7.3 at 6.4 eV and 7.0 at 7.4 eV.", "Sunlight (AM1.5G) offers 3.3 mA/cm² above the band gap of 2.78 eV, of which a film 500 nm thick on a mirror, with no reflection at its front, absorbs 2.1. With only the radiative loss of a perfect absorber with that gap, a film's efficiency would be 4.8%.", "The remaining notes are on the crystal's structure and ground state.", "The crystal's relaxation began in space group P1 with 12 atoms in the primitive cell, and ended within 0.03 Å of the higher symmetry of space group Cm."]}, "run_times": {"this_property": ["HSE06 single point with band energies (12 atoms, 3×3×3 k-mesh, bands at 9 k-points): 39 s on 32 vCPUs (Intel Xeon).", "r²SCAN+rVV10 single point with independent-particle optics (12 atoms, 48 k-points, 152 bands, k·p interpolation between the k-points): 62 s on 16 vCPUs (Intel Xeon).", "r²SCAN+rVV10 single point with independent-particle optics (12 atoms, 48 k-points, 1 k-point for the optics, 26 empty bands): 37 s on 16 vCPUs (Intel Xeon).", "Together these used 47 vCPU-minutes."]}}